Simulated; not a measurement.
{"formula": "Li2O2", "space_group": "R3m", "property": "relaxed structure and formation energy", "method": {"name": "r²SCAN", "program": "dft", "known_error": "On oxides and halides in our tests, it missed measured formation enthalpies by 0.07 eV per atom and volumes by 1% on average. Its competing phases and elements may have used any of our builds. Put on one zero, their energies agreed within 0.13 meV per atom in nine of ten, but about one magnetic run in fifty ended in another state."}, "notes": ["A learned potential took the relaxation's first steps, and DFT finished it. No distortion of lower symmetry was looked for, except any that an order of spins or orbitals brings, so the crystal may be unstable against one.", "The hull is built from a list of measured and predicted phases of these elements, in the same method. Most of those were relaxed by a learned potential and then loosely by DFT, which in a few left the potential's cell as it was.", "A label such as Li1 counts that element's sites, in the structure's order.", "The formation energy is relative to bcc Li and O₂ molecules.", "The gap in r²SCAN is typically 20 to 30% too narrow, by our tests."], "structure": {"cell": {"a": 3.085, "c": 11.797}, "sites": [["Li", "3a", 0, 0, 0], ["Li", "3a", 0, 0, 0.182], ["O", "3a", 0, 0, 0.4458], ["O", "3a", 0, 0, 0.5758]], "relaxed_in": "r²SCAN", "before_relaxation": {"source": "a calculated one from the Alexandria database", "space_group": "R3m", "cell": {"a": 3.151, "c": 11.983}, "sites": [["Li", "3a", 0, 0, 0], ["Li", "3a", 0, 0, 0.1824], ["O", "3a", 0, 0, 0.4461], ["O", "3a", 0, 0, 0.5759]]}}, "values": {"formation_energy_eV_per_atom": -1.453, "energy_above_hull_meV_per_atom": 74, "cohesive_energy_eV_per_atom": 3.66, "band_gap_eV": 2.59, "gap_is_direct": true, "least_direct_gap_eV": 2.59, "density_g_per_cm3": 2.35, "volume_Å3_per_atom": 8.1, "magnetic_order": "none", "dimensions_of_bonding": 3, "is_polar": true, "nearest_neighbours_Å": {"O–O": 1.53, "Li–O": 1.92}, "neighbours": {"Li1": "6 O (3 at 2.08 and 3 at 2.22 Å) and 1 Li at 2.15 Å [LiO₆ octahedron, angles 88 to 96°]", "Li2": "6 O (3 at 1.92 and 3 at 1.96 Å)", "O1": "1 O at 1.53 Å and 6 Li (3 at 1.96 and 3 at 2.22 Å)", "O2": "1 O at 1.53 Å and 6 Li (3 at 1.92 and 3 at 2.08 Å)"}, "lowest_mixture_of_other_formulas": [{"formula": "Li2O", "space_group": "Fm-3m", "share_of_atoms": 0.75, "formation_energy_eV_per_atom": -1.982, "structure_is_from": "the Materials Project"}, {"formula": "O2", "space_group": "C2/m", "share_of_atoms": 0.25, "formation_energy_eV_per_atom": -0.028, "structure_is_from": "the Materials Project"}], "energy_above_that_mixture_meV_per_atom": 41}, "measured": ["Measured on Li2O2 (hexagonal, P63/mmc): density 2.31 g/cm³ (298 K).", "Measured on Li2O2 (hexagonal, P63/mmc): density 2.363 g/cm³.", "Measured on Li2O2 (hexagonal, P63/mmc): density 2.36 g/cm³.", "Measured on Li2O2 (P63/mmc): formation enthalpy -151.7 kcal/mol (298 K).", "Measured on Li2O2 (P63/mmc): formation enthalpy -151.8 kcal/mol (298 K).", "Measured on Li2O2 (P63/mmc): formation enthalpy -634.3 kJ/mol (298.15 K).", "Measured on Li2O2 (P63/mmc): optical gap 3.0 eV (powder, 295 K, UV/Vis diffuse reflectance).", "Measured on LiO (P63/mmc): volume 8.37 Å³/atom (diffraction).", "Measured on LiO (P63/mmc): volume 8.47 Å³/atom (diffraction)."], "notes_on_the_results": {"notes": ["Through its 6 O, each Li shares a face with 1 Li, edges with 9 Li, and corners with 9 Li (Li–O–Li 128 to 171°).", "The crystal lies 74 meV per atom above another structure of this formula, one from the Materials Project in space group P6_3/mmc. That structure has a formation energy of −1.528 eV per atom and 8.0 Å³ per atom, and is listed with 8 atoms in its primitive cell. On its own mesh of k-points, that structure's gap is 2.8 eV in r²SCAN.", "No moments survive from a start with parallel spins.", "The band gap is direct, at the zone-boundary point k = (0, 0, 1.5). Here k is in the reciprocal axes of the conventional cell."]}, "run_times": {"relaxation_and_ground_state": ["The learned potential PET-MAD, first guess at the structure, which DFT may not use (4 atoms): 18 s on 4 vCPUs (AMD EPYC).", "r²SCAN single point, 2 runs (4 atoms): 5 s (320 k-points, spin-polarised) and 6 s (1,372 k-points) on 4 vCPUs (Intel Xeon).", "r²SCAN relaxation (4 atoms, 320 k-points, 7 steps): 6 s on 4 vCPUs (Intel Xeon).", "r²SCAN single point with band energies, 2 runs (4 atoms, 320 k-points): 3 s (bands at 3 k-points) and 6 s (bands at 170 k-points) on 4 vCPUs (Intel Xeon).", "Together these used 2.9 vCPU-minutes."]}}